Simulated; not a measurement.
{"formula": "BaGa4O7", "space_group": "P6_3/m", "property": "thermal expansion", "method": {"name": "the quasi-harmonic approximation to first order (Grüneisen's relation), by finite displacements in r²SCAN", "program": "The DFT code for the forces and stresses, with our own scripts for the phonons and their sums", "known_error": "In our test of r²SCAN on 31 insulators without moments, mostly simple and all bonded in three dimensions, the mean coefficient near 300 K was typically 9% from the measured one, and nine in ten were within 20%, while the seven whose axes were compared, all uniaxial, were typically 1 × 10⁻⁶/K off along an axis and 4 at worst, which a crystal that expands more may exceed."}, "notes": ["The phonons are frozen waves at 2 special wavevectors, in supercells of up to 48 atoms, with the crystal pulled and pushed by up to 0.8%.", "The modes and the stiffness are kept as at 0 K, so above 300 K a real crystal's coefficient usually rises further than these do.", "The full quasi-harmonic approximation, which lets the crystal soften as it swells and here, as a simplification, takes each frequency as a straight line in the strain, tends to overshoot in insulators.", "The listed modes are at the volume of 0 K, and their Grüneisen parameters are for pressure from all sides. A single mode's is less sure than a group's, above all at a low frequency.", "Left out are defects, melting and other changes of phase, and any anharmonicity beyond the modes' shift with strain.", "A mean coefficient is over the directions, and at one temperature unless a range is named. The bulk moduli are Reuss's bound. Those at 0 and 300 K are the static lattice's at those temperatures' volumes, so they have only the softening that comes from swelling. The modes are grouped by frequency, and their Grüneisen parameters are weighted by heat capacity. Those, the thermal pressures and any compliances are at the volume of 0 K with zero-point motion, and the mean coefficient is the thermal pressure over three times the modulus there.", "The remaining notes are on the crystal's structure and ground state.", "The gap in r²SCAN is typically 20 to 30% too narrow, by our tests."], "caution": "The crystal's structure or ground state is in some doubt; see the notes after the results.", "values": {"mean_linear_expansion_at_300_K_1e-6_per_K": 6.2, "expansion_by_axis_at_300_K_1e-6_per_K": {"a": 7.1, "b": 7.1, "c": 4.5}, "thermal_pressure_by_axis_at_300_K_MPa_per_K": {"a": 2.9, "b": 2.9, "c": 2.3}, "compliances_at_0_K_per_TPa": {"S11 + S12": 3.17, "S13": -0.94, "S33": 4.27}, "mean_linear_expansion_by_temperature_1e-6_per_K": {"100 K": 2.5, "200 K": 4.8, "300 K": 6.2, "400 K": 7.0, "500 K": 7.4, "700 K": 7.8, "1000 K": 8.1, "1300 K": 8.2}, "mean_linear_expansion_from_300_to_1000_K_1e-6_per_K": 7.6, "fully_quasi_harmonic_expansion_at_300_K_1e-6_per_K": 6.3, "mean_gruneisen_parameter_at_300_K": 1.1, "mean_frequency_by_third_of_the_modes_cm-1": {"lowest": 143, "middle": 326, "highest": 597}, "gruneisen_parameter_by_third_of_the_modes": {"lowest": 1.0, "middle": 1.1, "highest": 1.3}, "part_of_mean_expansion_by_third_of_the_modes_1e-6_per_K": {"lowest": 2.3, "middle": 2.2, "highest": 1.7}, "thermal_pressure_at_300_K_MPa_per_K": 2.7, "zero_point_swelling_percent_of_volume": 0.68, "volume_at_300_K_Å3_per_atom": 12.89, "density_at_300_K_g_per_cm3": 5.67, "static_bulk_modulus_GPa": 150, "bulk_modulus_at_0_K_GPa": 146, "bulk_modulus_at_300_K_GPa": 145, "heat_capacity_at_constant_pressure_at_300_K_J_per_K_mol_atoms": 19.3, "specific_heat_at_300_K_J_per_g_K": 0.438, "calculated_wavevectors": [{"at": "A", "percent_of_zone": 25.0, "modes_as_cm-1_and_gruneisen_parameter": [[39, 0.6], [39, 0.6], [39, 0.6], [39, 0.6], [81, 1.7], [81, 1.7], [92, 1.7], [92, 1.7], [92, 1.7], [92, 1.7], [150, 2.0], [150, 2.0], [165, 0.9], [165, 0.9], [165, 0.9], [165, 0.9], [173, 1.13], [173, 1.13], [193, -0.17], [193, -0.17], [193, -0.17], [193, -0.17], [209, 0.77], [209, 0.77], [259, 0.94], [259, 0.94], [259, 0.94], [259, 0.94], [263, 0.94], [263, 0.94], [263, 0.94], [263, 0.94], [291, 1.37], [291, 1.37], [333, 0.96], [333, 0.96], [333, 0.96], [333, 0.96], [345, 1.16], [345, 1.16], [345, 1.16], [345, 1.16], [418, 1.35], [418, 1.35], [418, 1.35], [418, 1.35], [447, 1.43], [447, 1.43], [447, 1.43], [447, 1.43], [450, 0.91], [450, 0.91], [471, 0.88], [471, 0.88], [489, 1.45], [489, 1.45], [545, 1.3], [545, 1.3], [605, 1.49], [605, 1.49], [605, 1.49], [605, 1.49], [677, 1.31], [677, 1.31], [677, 1.31], [677, 1.31], [685, 1.18], [685, 1.18], [707, 1.13], [707, 1.13], [809, 1.77], [809, 1.77]]}, {"at": "L", "percent_of_zone": 75.0, "modes_as_cm-1_and_gruneisen_parameter": [[77, 1.9], [77, 1.9], [88, 1.7], [88, 1.7], [97, 2.3], [97, 2.3], [122, 0.5], [122, 0.5], [133, 1.2], [133, 1.2], [143, 1.1], [143, 1.1], [164, 0.6], [164, 0.6], [168, 0.4], [168, 0.4], [179, 0.75], [179, 0.75], [184, 0.3], [184, 0.3], [194, 0.44], [194, 0.44], [205, 0.13], [205, 0.13], [214, 0.73], [214, 0.73], [238, 0.74], [238, 0.74], [254, 1.2], [254, 1.2], [285, 0.8], [285, 0.8], [294, 1.3], [294, 1.3], [323, 1.17], [323, 1.17], [342, 1.05], [342, 1.05], [368, 1.49], [368, 1.49], [373, 1.63], [373, 1.63], [381, 1.08], [381, 1.08], [411, 0.99], [411, 0.99], [421, 1.33], [421, 1.33], [430, 0.96], [430, 0.96], [475, 1.3], [475, 1.3], [488, 1.2], [488, 1.2], [505, 1.43], [505, 1.43], [530, 1.41], [530, 1.41], [597, 1.5], [597, 1.5], [607, 1.49], [607, 1.49], [636, 1.47], [636, 1.47], [687, 1.23], [687, 1.23], [702, 1.16], [702, 1.16], [716, 1.15], [716, 1.15], [788, 1.74], [788, 1.74]]}]}, "structure": {"cell": {"a": 5.08, "c": 13.707}, "sites": [["Ba", "2c", "1/3", "2/3", 0.25], ["Ga", "4e", 0, 0, 0.115], ["Ga", "4f", "1/3", "2/3", 0.5067], ["O", "2a", 0, 0, 0.25], ["O", "12i", 0.0076, 0.3557, 0.081]], "relaxed_in": "r²SCAN", "starting_structure": "a guess, made by putting other elements into another crystal's structure, and relaxing or resizing it with learned potentials"}, "ground_state": {"method": "r²SCAN", "program": "dft", "energy_above_hull_meV_per_atom": 0, "magnetic_order": "none"}, "notes_on_the_results": {"notes": ["As a check, a set that samples the zone more coarsely (one special wavevector, in a supercell of 48 atoms) gives a mean coefficient of 6.2 × 10⁻⁶/K and a mean Grüneisen parameter of 1.10, both at 300 K. Along an axis the two sets' coefficients differ by up to 0.2 × 10⁻⁶/K. Both sets were chosen by the learned potentials PET-OMAD and PET-MAD, which give 7.5 and 6.5 × 10⁻⁶/K for the mean coefficient at 300 K, on structures that the potentials relaxed and DFT didn't.", "In the coarser set of wavevectors, the Grüneisen parameters of the groups of modes differ by up to 0.04, and their mean frequencies by up to 7%.", "Modes with a negative Grüneisen parameter cancel under 1% of what the rest adds to the mean coefficient. In the coarser set that share is 1%.", "In DFT the crystal has no imaginary mode at the wavevectors that were calculated for these numbers, near the volume that zero-point motion gives it. It is stable throughout the zone in the learned potentials PET-OMAD, PET-MAD and PET-OMat, on structures that the potentials relaxed and DFT didn't.", "A separate calculation of its harmonic spectrum, by frozen waves, found no imaginary mode at its own wavevectors.", "The remaining notes are on the crystal's structure and ground state.", "Learned potentials relaxed some other structures of this formula and put them higher, and DFT didn't calculate them, so one may still be lower."]}, "run_times": {"this_property": ["The learned potential PET-OMAD, relaxation, and quasi-harmonic phonons in supercells (24-atom unit cell): 5.8 min on 4 vCPUs (AMD EPYC).", "The learned potential PET-MAD, relaxation, and quasi-harmonic phonons in supercells (24-atom unit cell): 7.1 min on 4 vCPUs (AMD EPYC).", "The learned potential PET-OMat, relaxation, and quasi-harmonic phonons in supercells (24-atom unit cell): 5.8 min on 4 vCPUs (AMD EPYC).", "r²SCAN single point, 20 runs (24 atoms, 108 k-points): 14 to 24 s each on 4 vCPUs (AMD EPYC), summing to 5.4 min.", "r²SCAN single point, 96 runs (48 atoms): from 14 s (20 k-points) to 28 s (25 k-points) on 16 vCPUs (AMD EPYC), summing to 29 min.", "Together these used 9.3 vCPU-hours."]}}